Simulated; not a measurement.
{"formula": "PbHfO3", "space_group": "Pbam", "property": "effective masses", "method": {"name": "r²SCAN without spin–orbit coupling or phonons, as the bare bands' conductivity masses, averaged over each edge's carriers at 300 K", "program": "The DFT code and BoltzTraP2 26.3.1", "known_error": "Without spin–orbit coupling, masses in compounds of Tl, Pb, Bi, Po or At can be far off, and in our tests on two lead chalcogenides were about four times the measured ones or more."}, "notes": ["A carrier's mass is the harmonic mean over directions.", "The distance to the next band is the least at one k-point, among the states within 0.1 eV of the edge.", "Spin–orbit coupling on its heavy atoms can change the masses markedly.", "The remaining notes are on the crystal's structure and ground state.", "The gap in r²SCAN is typically 20 to 30% too narrow, by our tests.", "With spin–orbit coupling a gap in r²SCAN is usually too narrow, so it needn't be nearer the real one than the gap without."], "caution": "The crystal's structure or ground state is in some doubt; see the notes after the results.", "values": {"electron_mass_mₑ": 0.37, "electron_masses_by_direction_mₑ": {"along c": 0.25, "along b": 0.45, "along a": 0.53}, "electron_density_of_states_mass_mₑ": 0.38, "effective_density_of_conduction_states_at_300_K_per_cm3": 6e+18, "conduction_bottom_at": "Γ", "distance_to_the_next_conduction_band_eV": 0.94, "hole_mass_mₑ": 0.85, "hole_masses_by_direction_mₑ": {"along c": 0.64, "along b": 0.86, "along a": 1.2}, "hole_density_of_states_mass_mₑ": 1.3, "effective_density_of_valence_states_at_300_K_per_cm3": 3.8e+19, "valence_top_at": "Γ", "distance_to_the_next_valence_band_eV": 0.0}, "structure": {"cell": {"a": 5.87, "b": 11.733, "c": 8.186}, "sites": [["Pb", "4g", 0.2061, 0.1301, 0], ["Pb", "4h", 0.1999, 0.1243, 0.5], ["Hf", "8i", 0.2413, 0.3761, 0.2504], ["O", "4e", 0, 0, 0.2928], ["O", "4f", 0, 0.5, 0.2685], ["O", "4g", 0.2039, 0.9018, 0], ["O", "4h", 0.2273, 0.8465, 0.5], ["O", "8i", 0.0285, 0.2394, 0.2221]], "relaxed_in": "r²SCAN", "starting_structure": "a measured one from the Crystallography Open Database"}, "ground_state": {"method": "r²SCAN", "program": "dft", "energy_above_hull_meV_per_atom": 19, "magnetic_order": "none"}, "notes_on_the_results": {"notes": ["The remaining notes are on the crystal's structure and ground state.", "The ground state's band edges weren't searched for again with spin–orbit coupling, so its gap with that may be too wide."]}, "run_times": {"this_property": ["r²SCAN single point with band energies, 6 runs (40 atoms, 16 k-points): from 39 s (bands at 26 k-points) to 3.1 min (bands at 320 k-points) on 16 vCPUs, summing to 9.9 min.", "BoltzTraP2, band interpolation and Boltzmann transport (40 atoms, 7 bands, 546 irreducible k-points): 9 s on 4 vCPUs (Intel Xeon).", "Together these used 2.6 vCPU-hours."]}}